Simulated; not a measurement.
{"formula": "Cu2MgSiTeSe3", "space_group": "Cm", "property": "point defect", "of": {"defect": "Mg vacancy"}, "method": {"name": "DD-RSH-CAM supercell at one k-point, with the atoms held where r²SCAN left them after a search in PBEsol, and corrected for its size", "program": "VASP 6.6.1, with our DFT code for the band gap and the permittivities, and pydefect 0.10.1 for the correction"}, "notes": ["Charges from +2 to −2 were calculated, in a supercell of 48 atoms whose images lie 10.7 Å apart. There, at one mean-value k-point, away from Γ, VASP relaxed 18 defect structures with PBEsol, and then, with r²SCAN, the best at each charge that the defect held. A relaxation stops, often at its first step in the second functional, once it is predicted to gain under 4 meV more in the first or 8 meV in the second, and that gain is counted. One that runs out of steps may have up to 50 meV left. The size correction (after Kumagai and Oba) uses a static permittivity of 9.5 to 10.0 by axis.", "The remaining notes are on the crystal's structure and ground state.", "r²SCAN puts Cu's and Ag's filled d levels too high, so such a compound's gap is typically 0.6 to 1.1 eV too narrow, and can close."], "caution": "Some of these results are doubtful; see the notes after them.", "structure": {"cell": {"a": 8.221, "b": 8.182, "c": 6.846, "beta": 125.95}, "sites": [["Cu", "4b", 0, 0.2374, 0], ["Mg", "2a", 0.4959, 0, 0.4671], ["Si", "2a", 0.9797, 0, 0.4823], ["Te", "2a", 0.3571, 0, 0.7535], ["Se", "2a", 0.885, 0, 0.7397], ["Se", "4b", 0.3611, 0.2746, 0.2292]], "relaxed_in": "r²SCAN", "starting_structure": "a calculated one from the Open Quantum Materials Database"}, "values": {"stable_charges": null, "transition_levels": null}, "ground_state": {"method": "r²SCAN", "program": "our DFT code", "energy_above_hull_meV_per_atom": 49, "magnetic_order": "none"}, "notes_on_the_results": {"notes": ["VASP then ran DD-RSH-CAM on five of the defect's structures and on the perfect cell, with the atoms held. Those are the states that were stable in r²SCAN or might become so, and the hybrid hasn't tested any other charge. The valence-band top is the perfect cell's highest level, moved by r²SCAN's step from its k-point to the true top, and the gap of 2.3 eV is DD-RSH-CAM's by our DFT code. These values leave out spin–orbit coupling, which narrows the ground state's gap by 0.04 eV. DD-RSH-CAM's share of exact exchange falls from 100% at short range to 13% at long range, which is the inverse of the crystal's electronic permittivity, and is half way between at 0.4 Å. In our tests DD-RSH-CAM gives Cu₂O its measured gap, but makes those of CuCl, CuBr and CuI 0.5 to 0.8 eV too wide.", "Its levels in DD-RSH-CAM aren't settled, since at a charge of 0 and −1 a carrier has a wide orbital, which in so small a cell gains up to 0.2 eV too much by exchange with itself.", "Counting from the valence-band top, the study from r²SCAN's energies, in HSE06's gap of 1.8 eV, has (0/−1) not settled; (−1/−2) at 0.35 eV. That puts (−1/−2) 1.43 eV below HSE06's conduction-band bottom.", "These further numbers aren't settled. By DD-RSH-CAM's own states, at +2, +1, 0, −1 and −2, (+2/0) lies 0.06 eV above the valence-band top, (0/−1) lies 0.22 eV above the valence-band top and (−1/−2) lies 0.73 eV above the valence-band top. The energy of so spread a hole depends on the cell. At its one k-point, the perfect crystal's highest filled level lies 0.19 eV below the valence-band top, and the hole gains up to 0.23 eV by exchange with itself."], "on_the_method": {"known_error": "This sort of defect wasn't checked systematically, but donors' levels deeper than 0.1 eV were 0.4 eV from measured ones on average, and anion vacancies' 0.2 eV."}}, "run_times": {"this_property": ["Our DFT code, r²SCAN DFPT permittivity and Born charges with their ground state (8 atoms, 128 k-points, 432-point k-mesh for the density and further k-points of its own for the field's response): 2.2 min on 16 vCPUs (Intel Xeon).", "Our DFT code, RPA@r²SCAN dielectric matrix at one q-point with its ground state (8 atoms, 4 k-points, 778 empty bands, 150 eV screening cutoff): 23 s on 16 vCPUs (AMD EPYC).", "Our DFT code, DD-RSH-CAM single point (8 atoms, 75 k-points): 1.9 min on 16 vCPUs (AMD EPYC).", "Our DFT code, DD-RSH-CAM's screened stand-in single point with band energies (8 atoms, 75 k-points, bands at 4 k-points): 2.5 min on 16 vCPUs (AMD EPYC).", "Our DFT code, r²SCAN single point (8 atoms, 60 k-points): 10 s on 4 vCPUs (AMD EPYC).", "Our DFT code, HSE06 single point with band energies (8 atoms, 75 k-points, bands at 4 k-points): 1.7 min on 16 vCPUs (AMD EPYC).", "Our DFT code, r²SCAN single point with band energies (8 atoms, 5×5×5 k-mesh, bands at 4 k-points): 16 s on 4 vCPUs (AMD EPYC).", "Our DFT code, r²SCAN DFPT Γ-point phonons, permittivity and Born charges with their ground state (8 atoms, 128 k-points, 432-point k-mesh for the density and further k-points of its own for the field's response): 2.3 min on 16 vCPUs (AMD EPYC).", "pydefect, finite-size charge corrections, 15 runs: 2 to 5 s each on 4 vCPUs, summing to 43 s.", "Its runs, timed or not, include those on the perfect crystal, and the semilocal search for the defect's structures."]}}